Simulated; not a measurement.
{"formula": "CrOCl", "space_group": "Pmmn", "property": "the elastic constants, and the bulk, shear and Young's moduli", "method": {"name": "small strains, starting from the crystal as relaxed in optB88-vdW", "program": "VASP 6.6.1", "run_in": "optB88-vdW", "as_run": ["VASP strained the relaxed crystal, in optB88-vdW."], "by_quantity": ["bulk modulus: optB88-vdW, Hill's mean"], "in_general": "The cell is strained slightly along each independent direction, its atoms are relaxed, and the elastic constants are read from the stresses, in the ground state's own method and magnetic order. The moduli are Hill's means for a dense polycrystal at 0 K. They say how a perfect crystal gives at first, and nothing of when it yields or breaks. Our DFT code, VASP or ABINIT gives the forces and stresses, and our own scripts fit the constants to them. Outside our DFT code they also relax the atoms, and they correct VASP's stress for its cutoff."}, "notes": ["VASP strained the relaxed crystal, in optB88-vdW."], "caution": "Some of these results are doubtful; see the notes after them.", "values": {"bulk_modulus_in_GPa": 46, "shear_modulus_in_GPa": 31, "Young's_modulus_in_GPa": 76}, "structure": {"origin_choice": 2, "cell": {"a": 3.182, "b": 3.869, "c": 7.731}, "sites": [["Cr", "2a", 0.25, 0.25, 0.1097], ["O", "2b", 0.25, 0.75, 0.0556], ["Cl", "2b", 0.25, 0.75, 0.6707]], "relaxed_in": "optB88-vdW", "starting_structure": "a calculated one from the Materials Project"}, "notes_on_the_results": {"notes": ["Elastic constants in GPa (atoms relaxed under strains of about 1%, x along a and y in the plane of a and b, averaged over magnetic domains): C₁₁ = 151, C₁₂ = 29.1, C₁₃ = 16.4, C₂₂ = 245, C₂₃ = 14.0, C₃₃ = 33.7, C₄₄ = 14.3, C₅₅ = 15.3, C₆₆ = 45.6.", "A polycrystal, by Hill's mean: bulk modulus 45.8 GPa, shear modulus 31.1 GPa, Young's modulus 76.1 GPa, Poisson's ratio 0.22. The crystal is so anisotropic that the mean is only a rough guide, since Reuss's and Voigt's bounds put the bulk modulus between 30.7 and 61.0 GPa and the shear modulus between 22.5 and 39.7 GPa."]}, "run_times": {"this_calculation": ["The learned potential PET-OMat, finite-difference Hessian to precondition DFT's relaxation, 9 runs (12 atoms): 9 to 11 s each on 4 vCPUs (AMD EPYC), summing to 92 s.", "VASP, optB88-vdW relaxation in a fixed cell for the elastic constants, 9 runs (12 atoms, 96 k-points, spin-polarised): from 2.9 min (2 steps) to 16 min (4 steps) on 16 vCPUs, summing to 80 min.", "Together these used 21 vCPU-hours."]}}